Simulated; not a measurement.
{"formula": "PdSnTe3", "space_group": "C2/m", "property": "Mössbauer parameters", "of": {"nucleus": "119Sn"}, "method": {"name": "r²SCAN+rVV10", "program": "dft", "known_error": "In our tests its isomer shifts missed 27 measured ones by 0.12 mm/s on average, and its splittings were typically a quarter off, and too large for tin(II)."}, "notes": ["The parameters are for atoms at rest. Velocities are for the γ ray of 23.87 keV. The splitting has the sign of eQVzz, for the excited level's tabulated quadrupole moment Q of −132 mb (Stone, IAEA, INDC(NDS)-0833, 2021).", "The isomer shift is against CaSnO₃ or SnO₂, from the density at the nucleus by a straight line that is fitted to the measured shifts of 27 sites. How well it ranks similar crystals hasn't been tested.", "Spin–orbit coupling is left out, which can move the gradients at and beside Sn and Te. In our tests it moved some heavy elements' by next to nothing, and Bi's in Bi₂Se₃ by over half.", "The remaining notes are on the crystal's structure and ground state.", "Without spin–orbit coupling, a narrow gap in r²SCAN+rVV10 of a compound of Sb, Te, Hg or Tl can be too wide as well as too narrow."], "structure": {"cell": {"a": 16.55, "b": 4.036, "c": 10.123, "beta": 105.5}, "sites": [["Pd", "4i", 0.1273, 0, 0.4713], ["Sn", "4i", 0.4112, 0, 0.193], ["Te", "4i", 0.1332, 0, 0.9965], ["Te", "4i", 0.3052, 0, 0.3662], ["Te", "4i", 0.4148, 0, 0.7004]], "relaxed_in": "r²SCAN+rVV10", "starting_structure": "a guess, made by putting other elements into a known structure and scaling its cell"}, "values": {"sites": {"Sn": {"isomer_shift_mm_per_s": 1.95, "quadrupole_splitting_mm_per_s": 0.07, "Vzz_1e21_V_per_m2": -0.87, "asymmetry": 0.09, "Vzz_axis": "towards a neighbouring Te"}}}, "ground_state": {"method": "r²SCAN+rVV10", "program": "dft", "energy_above_hull_meV_per_atom": 119, "magnetic_order": "none"}, "notes_on_the_results": {"notes": ["By Löwdin's projections, Sn's valence shell holds 1.41 s and 2.29 p electrons, of which the p orbital along the axis of Vzz holds 0.77 electrons, and the two across it 0.76 each on average. These counts move charge from anions to cations, so they compare only between sites with like neighbours, and to about 0.03 electron. In our tests an imbalance of under 0.2 electron followed the gradient poorly. In a few test crystals an s electron was worth about +3.6 mm/s of shift, and a p electron −0.4."]}, "run_times": {"this_property": ["r²SCAN+rVV10 single point with electric field gradients (10 atoms, 120 k-points): 9 s on 16 vCPUs (AMD EPYC).", "r²SCAN+rVV10 single point (10 atoms, 120 k-points): 14 s on 16 vCPUs (Intel Xeon).", "Together these used 6.1 vCPU-minutes."]}}